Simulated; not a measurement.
{"formula": "CaGeVO5", "space_group": "C2/c", "property": "effective masses", "method": {"name": "r²SCAN+U without spin–orbit coupling or phonons, as the bare bands' conductivity masses, averaged over each edge's carriers at 300 K", "program": "The DFT code and BoltzTraP2 26.3.1", "known_error": "We have no test on magnets or on bands as narrow as its holes', whose masses depend strongly on the functional and the U, and whose real carriers often hop as small polarons."}, "notes": ["A carrier's mass is the harmonic mean over directions.", "The distance to the next band is the least at one k-point, among the states within 0.1 eV of the edge.", "The moments are held in their order, which a real crystal may have lost at 300 K. Another order, even of nearly the same energy, can halve or double a heavy mass.", "Values are capped at 50 mₑ. A heavier mass is only rough, and the interpolation's noise can make it far too light.", "These masses can depend strongly on the U, and with the same U two codes differed by a quarter in one of our tests. Real carriers in such a crystal may hop as small polarons, which are left out.", "The remaining notes are on the crystal's structure and ground state.", "r²SCAN+U can choose the wrong magnetic order, or give one to a crystal that really has none.", "A U can give moments to a compound with one d electron that really has none, as it does the metal SrVO₃, and VO₂, whose ions really pair."], "caution": "Some of these results are doubtful; see the notes after them.", "values": {"electron_mass_mₑ": 1.9, "electron_masses_by_direction_mₑ": {"at 3° from c": 0.75, "at 3° from the normal to the bc plane": 3.6, "along b": "over 50"}, "electron_density_of_states_mass_mₑ": 4.0, "effective_density_of_conduction_states_at_300_K_per_cm3": 2e+20, "distance_to_the_next_conduction_band_of_its_spin_eV": 0.0, "hole_mass_mₑ": 6.4, "hole_masses_by_direction_mₑ": {"at 3° from the normal to the bc plane": 3.2, "along b": 12, "at 3° from c": 15}, "hole_density_of_states_mass_mₑ": 6.8, "effective_density_of_valence_states_at_300_K_per_cm3": 4.5e+20, "distance_to_the_next_valence_band_of_its_spin_eV": 0.0}, "structure": {"cell": {"a": 6.646, "b": 8.853, "c": 7.005, "beta": 113.39}, "sites": [["Ca", "4e", 0, 0.3284, 0.25], ["Ge", "4e", 0, 0.6831, 0.25], ["V", "4a", 0, 0, 0], ["O", "4e", 0, 0.0596, 0.25], ["O", "8f", 0.1081, 0.2069, 0.6053], ["O", "8f", 0.1898, 0.4426, 0.9208]], "relaxed_in": "r²SCAN+U (U = 1 eV on V)", "starting_structure": "a calculated one from the Alexandria database"}, "ground_state": {"method": "r²SCAN+U", "program": "dft", "energy_above_hull_meV_per_atom": 13, "magnetic_order": "antiferromagnetic"}, "notes_on_the_results": {"notes": ["Electrons: 0.75 mₑ at 3° from c, 3.59 at 3° from the normal to the bc plane and 560 along b, with a harmonic mean of 1.86. Their density-of-states mass, with all bands and valleys, is 3.99 mₑ. At the edge's own wavevector, the next band of its spin lies 0.05 eV higher. Among the states within 0.1 eV of the edge, that vertical distance falls to zero.", "The gap of these bands, 0.89 eV, is well under HSE06's, 2.41, but HSE06 can overstate the gaps of such compounds, so either may be the nearer.", "The magnetic cell is twice as large as the crystal's primitive cell. That folds the bands, so the next band can be the same one, brought from another wavevector."]}, "run_times": {"this_property": ["r²SCAN+U single point with band energies, 5 runs (32 atoms, 120 k-points, spin-polarised): from 47 s (bands at 50 k-points) to 2.6 min (bands at 320 k-points) on 16 vCPUs, summing to 7.8 min.", "BoltzTraP2, band interpolation and Boltzmann transport (32 atoms, 8 bands, 570 irreducible k-points): 5 s on 4 vCPUs (Intel Xeon).", "Together these used 2.1 vCPU-hours."]}}